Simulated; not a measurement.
{"formula": "NaAg2IrBr8", "space_group": "P-1", "property": "Mössbauer parameters", "of": {"nucleus": "193Ir"}, "method": {"name": "r²SCAN+rVV10", "program": "dft", "known_error": "These runs use the DFT code's usual PAW data, as the ground state did."}, "notes": ["The hyperfine field rests on the calculated magnetic order, leaves out its orbital and dipolar parts, which can be as large, and isn't given as a value. It has hardly been tested at this nucleus, and may be several times off.", "Spin–orbit coupling is left out, which can move the gradients at and beside Ir. In our tests it moved some heavy elements' by next to nothing, and Bi's in Bi₂Se₃ by over half.", "The gradients are those of the magnetic state, whose order, uneven filling of the orbitals or slight distortion can give a site a gradient or an asymmetry that the structure's symmetry forbids.", "The remaining notes are on the crystal's structure and ground state.", "Without a U, r²SCAN+rVV10 can turn an insulating oxide or halide with moments into a metal.", "r²SCAN+rVV10 can give a metal moments that are too large, or that the real one lacks, and can choose the wrong order."], "values": {"sites": {"Ir": {"isomer_shift_mm_per_s": -1.62, "quadrupole_splitting_mm_per_s": -1.62, "Vzz_1e21_V_per_m2": -10.4, "asymmetry": 0.31, "Vzz_axis": "towards a neighbouring Br", "contact_hyperfine_field_T": null}}}, "structure": {"cell": {"a": 6.256, "b": 6.681, "c": 8.114, "alpha": 92.1, "beta": 93.7, "gamma": 108.46}, "sites": [["Na", "1a", 0, 0, 0], ["Ag", "2i", 0.0017, 0.5131, 0.2426], ["Ir", "1b", 0, 0, 0.5], ["Br", "2i", 0.2337, 0.2367, 0.3052], ["Br", "2i", 0.2426, 0.7709, 0.4875], ["Br", "2i", 0.252, 0.2249, 0.7342], ["Br", "2i", 0.2773, 0.7248, 0.9855]], "relaxed_in": "r²SCAN+rVV10", "starting_structure": "a calculated one from the Alexandria database"}, "ground_state": {"method": "r²SCAN+rVV10", "program": "dft", "energy_above_hull_meV_per_atom": 13, "magnetic_order": "antiferromagnetic"}, "notes_on_the_results": {"notes": ["The parameters are for atoms at rest. Velocities are for the γ ray of 73 keV. The splitting has the sign of eQVzz, for the ground level's tabulated quadrupole moment Q of +751 mb (Stone, IAEA, INDC(NDS)-0833, 2021).", "At Ir the calculation gives a contact hyperfine field of zero.", "By Löwdin's projections in the DFT code, Ir's d orbitals hold 7.74 electrons, and dxy + dx²−y² − (dxz + dyz)/2 − dz² is −0.15, with z along the axis of Vzz. These counts move charge from anions to cations, so they compare only between sites with like neighbours, and to about 0.03 electron. A positive imbalance makes Vzz more positive, but uneven p orbitals, which aren't counted, often outweigh it.", "The isomer shift is against Ir metal, from the density at the nucleus by a straight line that is fitted to the measured shifts of 7 sites. So few sites make the known error itself unsure, and five of them are complex ions, which we calculated in salts of our own choice.", "The remaining notes are on the crystal's structure and ground state.", "Spin–orbit coupling takes the ground state's density of states at the Fermi level from 0.23 to 0.36 per eV per atom."]}, "run_times": {"this_property": ["r²SCAN+rVV10 single point with electric field gradients (24 atoms, 320 k-points, spin-polarised): 13 min on 16 vCPUs (Intel Xeon).", "r²SCAN+rVV10 single point with electric field gradients on a coarser k-mesh as a check (24 atoms, 144 k-points, spin-polarised): 6.7 min on 16 vCPUs (Intel Xeon).", "r²SCAN+rVV10 single point (24 atoms, 144 k-points, spin-polarised): 2.5 min on 16 vCPUs (Intel Xeon).", "Together these used 6.0 vCPU-hours."]}}